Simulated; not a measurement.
{"material": "amorphous As₃₈S₆₂", "family": "chalcogenide glasses", "design": {"Ge": 0, "As": 38, "Sb": 0, "Si": 0, "Ga": 0, "chalcogens": {"S": 100}}, "nominal_atomic_percent": {"As": 38, "S": 62.0}, "method": "A learned potential (a NEP fitted to r²SCAN-D3) cooled 16 melts of about 400 atoms from 1400 K at 0.5 K/ps in LAMMPS. The melts were cooled under 0.1 GPa, which was then released. The densities and neighbours are the potential's, at 300 K, over the 16 that stayed amorphous. The mean coordination counts an atom's neighbours, which lie within 1.18 times the sum of the covalent radii. The neighbours are counted in the same way. The rest are means over small cells, which the potential quenched faster. r²SCAN-D3 in the DFT code relaxed the atoms without spin, in a cell whose volume the potential had set, and HSE06 was run on the result. A gap lies between a cell's highest filled and lowest empty levels at Γ. The gap without tail states leaves about four orbitals per hundred atoms out of each band. The formation energy is from the elements' crystals, with no correction. The quench is many orders of magnitude faster than any real melt's, and the glass has no hydrogen or pores, so a deposited film may be denser or lighter. This composition may crystallise or unmix when it is really melted. In tests r²SCAN-D3 lowered the potential's resting cells by 20 to 75 meV/atom, so the potential's structures are approximate.", "check_against_measurements": {"summary": "This method's density was compared with 44 bulk chalcogenide glasses. It was 5% low on average and 12% low at worst, and a change between any two was off by 4.4% (root mean square). Between like glasses of one series it did no better than keeping the volume of an atom constant. The error follows the composition, for a reason that is unchecked. Ge–As–Se glasses with at most 25% Ge and at least 60% Se were 6 to 10% too light and GeS₂ 12%, while selenides with 33 to 40% Ge were within 2%, glasses with Ga within about 3%, and tellurides 0 to 5% too light. The number density is the same quantity over the known mean mass, so it has the same errors. No deposited film was compared, and nor was any gap, formation energy or coordination number.", "properties": {"density": {"bar": "met", "least_change_taken_as_resolved": "13%"}, "number density": {"bar": "met", "least_change_taken_as_resolved": "13%"}}}, "density_g_per_cm3": {"mean": 2.934, "standard_error": 0.008}, "atoms_per_nm3": {"mean": 36.548, "standard_error": 0.098}, "mean_coordination": {"mean": 2.38, "standard_error": 0.001}, "formation_energy_ev_per_atom": {"mean": -0.062, "standard_error": 0.006}, "r2scan_gap_ev": {"mean": 1.608, "standard_error": 0.044}, "r2scan_gap_without_tail_states_ev": {"mean": 2.145, "standard_error": 0.04}, "hse06_gap_ev": {"mean": 2.185, "standard_error": 0.049}, "hse06_gap_without_tail_states_ev": {"mean": 2.75, "standard_error": 0.046}, "each_glass_density_g_per_cm3": [2.986, 2.91, 2.885, 2.926, 2.911, 2.943, 2.939, 2.958, 2.926, 2.888, 2.942, 2.965, 2.948, 2.974, 2.886, 2.96], "neighbours": {"As": {"As": {"number": 0.049, "distance_angstrom": 2.568}, "S": {"number": 2.955, "distance_angstrom": 2.288}}, "S": {"As": {"number": 1.811, "distance_angstrom": 2.288}, "S": {"number": 0.187, "distance_angstrom": 2.05}}}, "small_cells": {"asked": 6, "relaxed": 6, "with_hse06": 6, "whose_relaxation_ended_early": 0, "with_crystalline_order": 0}, "run_times": ["a learned potential's quench at 0.5 K/ps in LAMMPS, 4 melts to a run, 4 runs (400 atoms): 4,332 to 5,053 s each on 4 vCPUs (AMD EPYC, Intel Xeon).", "a learned potential's quench of 6 small cells in LAMMPS (79 atoms): 209 s on 4 vCPUs (Intel Xeon).", "r²SCAN-D3 relaxation, 6 runs (79 atoms): 98 to 301 s each on 16 vCPUs (AMD EPYC, Intel Xeon).", "r²SCAN-D3 single point, 6 runs (79 atoms): 7 to 14 s each on 16 vCPUs (AMD EPYC).", "HSE06 single point, 6 runs (79 atoms): 19 to 25 s each on 16 vCPUs (AMD EPYC)."]}